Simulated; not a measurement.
{"film": "amorphous TiSi₂O₆", "gas": "H₂O", "bond": "Si–O", "reaction": "Si–O + H₂O → Si–OH + H–O", "method": "Plane-wave PAW DFT in VASP 6.6.1, at Γ, in fixed periodic cells with one molecule and no spin. The learned potential PET-MAD, with D3(BJ), proposed paths from each bond's roomiest sides, chose the bonds that DFT repeats, and chose the optimiser's steps. r²SCAN+rVV10 converged every minimum and saddle on its own forces at 400 eV, and relaxed down both sides of each saddle. Vibrations, and the energies that an outcome or a doubt quotes, are also at those settings. The other energies are single points at those structures, at 600 eV and with harder PAW datasets for most non-metals, in r²SCAN+rVV10, r²SCAN, rev-vdW-DF2 and PBE0-D3(BJ), of which the last three may prefer other structures. The top and the products were also tried as a triplet and with opposed spins, in r²SCAN+rVV10.", "cells": "The film is modelled by 5 periodic cells, with no surface, which were chosen from 8 for a low energy and a wide gap. They were quenched from the melt, with springs to keep hot anions from pairing: 3 by the learned potential NEP89, under 1 GPa, at a median of about 10 K/ps and 2 by the learned potential PET-MAD-S 1.6 at a median of about 300 K/ps. The learned potential PET-MAD-S 1.6 then annealed each briefly and kept whichever of 210 or more local disturbances lowered it, and r²SCAN+rVV10 relaxed it to zero stress. This record uses 3 of them, with their atoms relaxed again in VASP.", "atoms_in_a_cell": {"O": 72, "Si": 24, "Ti": 12}, "check_against_measurements": "These reactions missed our check against the literature, which is thin, and covers only H₂O and H₂ at Si–O, Ge–O, Si–Si and Si–N. With zero-point energies, r²SCAN+rVV10's lowest energies of reaction were 0.5 to 1.6 eV under four measured enthalpies, in silica, a sodium silicate and amorphous silicon, with one sign right. That mean error of 1.1 eV, or 530% of their size, misses both our first mark of 35% and the looser 0.3 eV that replaced it. Looking afterwards, we found each measured value between our lowest and typical ones, so these quickly made cells' most strained bonds are probably weaker than those that such measurements see. Only two of three measured orders were right, as H₂ came out harder to free from silicon than from its nitride. Two barriers met their mark of 25% on average, which says little: H₂'s release from silicon was 36% too high, and SiO₂'s typical barrier for H₂O matched a value that a model only extrapolates from the growth of cracks.", "known_errors": "In 14 such reactions of small molecules, all four functionals put the top too low against CCSD(T), by 0.16 to 0.23 eV on average (12 to 18%). So their agreement doesn't bound the error, and a rate may be 10³ to 10⁴ times too high at 25 °C, though tunnelling would raise the true one. Their energies of reaction were 0.03 to 0.05 eV off (4 to 8%). At 26 bonds in films, none of them a sulphide or selenide, our second DFT code agreed in r²SCAN+rVV10 to about 0.01 eV (1 to 2%). So did a 2×2×2 mesh, but for In₂O₃ and silicon's Si–Si, where it was 0.05 to 0.08 eV higher (3 to 13%). The search can miss the molecule's lowest pose near a bond, which leaves a barrier too low. The rest is by the learned potential. In a cell twice as wide, tops moved by 0.05 eV on average (3%) and products by 0.08 eV (13%), mostly down. The choice of random bonds leaves a typical value unsure by about 0.2 eV (11% of a top, and 27% of an energy of reaction), and a lowest value depends on these cells' few most strained bonds. The search is less sure in a film with a metal. In three of six such cases, twice the effort found a top or products 0.3 to 0.4 eV lower (about half the lowest values' mean size). It moved medians by up to 0.4 eV (45% of their mean size) for H₂O, and by up to 1.9 eV (160%) for HBr in Al₂O₃, so a large molecule's typical values in a dense film mean little.", "definitions": "The molecule H–Y splits across one of the film's bonds M–X, to give M–Y and X–H. Here M is Si, X is O, and Y is the molecule's O. In a silicate X may have no second Si, so that the reaction there cuts no bridge between two Si. Energies over the free gas include the strain of making room in a cell of fixed volume, which a surface would spare, and which can outweigh the bonds' own energies in a dense film or for a large molecule. The molecule reacts alone, inside the film. A second molecule, a surface, a charge or a radical can lower the barrier greatly. Other reactions, as where H goes to an atom that isn't bonded to M, weren't searched, and may be easier or end lower. These products too may lie lower once they have moved further apart. The top is the path's highest saddle, and the barrier counts from the lowest minimum found before it, which is usually the intact molecule near the bond or bound to M. Its way through the film to that minimum isn't included, and may be the slower step. The potential also proposed other forms of the molecule and of the products near the path's two ends, and the ways between those and the path weren't followed. The energy of reaction is that of the products' lowest form found. Where the film relaxed lower once the gas was taken away, energies count from that. Rates are for one bond, by harmonic transition-state theory, with no tunnelling or back reaction. Only the molecule, M, X and X's own H vibrate, none more softly than 60 cm⁻¹. A prefactor goes with the barrier as given, and so holds the zero-point term. The rate at 1 bar is the rate once there times the chance that a molecule is there, in equilibrium with an ideal gas, and free energies have each gas at 1 bar. The film needn't last at these temperatures.", "search": "The cells have 289 such bonds. The potential searched 24 at random, and 24 more whose tops or products were their cell's lowest in a quicker look at the rest. At the random ones it found a saddle at 21, products that didn't last at 2 and the molecule splitting at another bond first at 1. Those counts aren't DFT's.", "summary_eV": {"the lowest top over the free gas": {"r²SCAN+rVV10": -0.18, "r²SCAN": 0.04, "rev-vdW-DF2": -0.13, "PBE0-D3(BJ)": -0.02, "note": "M and X stay bonded."}, "the barrier at the bond with the lowest top": {"r²SCAN+rVV10": 0.96, "r²SCAN": 0.94, "rev-vdW-DF2": 0.8, "PBE0-D3(BJ)": 0.99, "note": "M and X stay bonded."}, "the lowest energy of reaction": {"r²SCAN+rVV10": -1.13, "r²SCAN": -0.94, "rev-vdW-DF2": -0.91, "PBE0-D3(BJ)": -1.14}, "a typical top over the free gas": {"r²SCAN+rVV10": 1.06, "r²SCAN": 1.28, "rev-vdW-DF2": 1.08, "PBE0-D3(BJ)": 1.2, "note": "It's over 3 bonds. M and X stay bonded at 2 of them. A doubt at one of them: The path's own end is only 0.19 eV under its top, so the way on to the products' lowest form may pass higher."}, "a typical barrier": {"r²SCAN+rVV10": 1.75, "r²SCAN": 1.76, "rev-vdW-DF2": 1.63, "PBE0-D3(BJ)": 1.78, "note": "It's over 3 bonds. M and X stay bonded at 2 of them. A doubt at one of them: The path's own end is only 0.19 eV under its top, so the way on to the products' lowest form may pass higher."}, "a typical energy of reaction": {"r²SCAN+rVV10": 0.07, "r²SCAN": 0.28, "rev-vdW-DF2": 0.12, "PBE0-D3(BJ)": 0.21, "note": "It's over 3 bonds. M and X stay bonded at 2 of them."}}, "methods_agree_on": {"the sign of the lowest energy of reaction": true, "the sign of a typical energy of reaction": true, "the order of the bonds' tops": true, "the order of their energies of reaction": true}, "bonds": [{"cell": 1, "atoms_M_and_X": [77, 19], "chosen_for": "being typical", "outcome": "The path has one saddle. The molecule rests on another atom than M, and the barrier includes its move from there, where it may split more easily. With the rest of the film held, the reacting atoms have no unstable vibration at the top, so their softest stands in for it, and any rate is rougher. M and X stay bonded in the products.", "over_the_free_gas_and_the_bare_film_eV": {"before the top": {"r²SCAN+rVV10": -0.9, "r²SCAN": -0.68, "rev-vdW-DF2": -0.73, "PBE0-D3(BJ)": -0.78}, "top": {"r²SCAN+rVV10": 1.23, "r²SCAN": 1.47, "rev-vdW-DF2": 1.28, "PBE0-D3(BJ)": 1.38}, "products": {"r²SCAN+rVV10": 0.26, "r²SCAN": 0.5, "rev-vdW-DF2": 0.27, "PBE0-D3(BJ)": 0.46}}, "barrier_eV": {"r²SCAN+rVV10": 2.14, "r²SCAN": 2.15, "rev-vdW-DF2": 2.01, "PBE0-D3(BJ)": 2.16}, "r²SCAN+rVV10": {"zero-point_energies_to_add_eV": {"before the top": 0.13, "top": 0.09, "products": 0.13}, "film_relaxed_lower_by_eV": 0.05, "bare_film": {"M's_neighbours_Å": "O 1.61, O 1.62, O 1.63, O 1.64", "X's_neighbours_Å": "Si 1.61, Si 1.62", "angles_at_X_from_M_degrees": [134], "distances_Å": {"M–X": 1.61}, "Bader_charges": {"M": 3.25, "X": -1.62}, "gap_at_Γ_eV": {"r²SCAN+rVV10": 3.67, "PBE0-D3(BJ)": 5.76}}, "before the top": {"distances_Å": {"M–X": 1.62, "M–Y": 3.22, "Y–H": 0.98, "X–H": 2.71}, "Bader_charges": {"M": 3.25, "X": -1.62, "Y": -1.31, "H": 0.68}, "Y's_neighbours_Å": "H 0.98, H 0.98, Ti 2.19", "other_bonds_changed": {"made": {"O–Ti": 1, "Ti–O(Y)": 1}}, "gap_at_Γ_eV": {"r²SCAN+rVV10": 3.75, "PBE0-D3(BJ)": 5.85}}, "top": {"distances_Å": {"M–X": 1.81, "M–Y": 2.05, "Y–H": 2.01, "X–H": 1.0}, "Bader_charges": {"M": 3.23, "X": -1.52, "Y": -1.3, "H": 0.68}, "other_bonds_changed": {"made": {"O–Ti": 1, "Ti–O(Y)": 1}}, "gap_at_Γ_eV": {"r²SCAN+rVV10": 3.63, "PBE0-D3(BJ)": 5.71}}, "products": {"distances_Å": {"M–X": 1.91, "M–Y": 1.74, "Y–H": 2.62, "X–H": 0.98}, "Bader_charges": {"M": 3.24, "X": -1.53, "Y": -1.41, "H": 0.69}, "Y's_neighbours_Å": "H 0.98, Si 1.74, Ti 2.05", "other_bonds_changed": {"made": {"O–Ti": 2, "Ti–O(Y)": 1}}, "gap_at_Γ_eV": {"r²SCAN+rVV10": 3.74, "PBE0-D3(BJ)": 5.82}}, "atoms_about_M_at_the_top_Å": "Si(M) 0.00 0.00 0.00; O 0.10 -0.18 1.62; O 1.44 -0.11 -0.76; O -0.43 1.59 -0.17; O(X) -1.29 -0.56 -1.14; O(Y) -0.13 -2.03 0.28; H(H) -1.76 -1.29 -0.64; H 0.09 -2.70 -0.38; Ti 0.79 -1.89 1.99; Si -0.99 -1.18 -2.72; O 2.34 -1.98 1.09; O 0.03 -0.10 -3.31; O -3.48 -0.22 0.60; O -0.30 -2.63 -2.59; O -3.03 -2.65 -0.22; O 0.10 -3.46 2.58; O -2.43 -1.22 -3.39; Si -4.21 -1.48 -0.09; O -4.57 -1.14 -1.64", "rates": {"25 °C": {"log10_prefactor_per_s": 13.2, "log10_rate_once_there_per_s": -22.9, "log10_rate_at_1_bar_per_s": -22.9, "its_range_over_the_methods": [-23.3, -20.8], "free_energy_of_reaction_eV": 0.85}, "400 °C": {"log10_prefactor_per_s": 12.9, "log10_rate_once_there_per_s": -3.1, "log10_rate_at_1_bar_per_s": -5.3, "its_range_over_the_methods": [-7.1, -5.3], "free_energy_of_reaction_eV": 1.5}, "900 °C": {"log10_prefactor_per_s": 12.8, "log10_rate_once_there_per_s": 3.6, "log10_rate_at_1_bar_per_s": -1.0, "its_range_over_the_methods": [-2.0, -1.0], "free_energy_of_reaction_eV": 2.34}}}}, {"cell": 1, "atoms_M_and_X": [78, 18], "chosen_for": "being typical", "outcome": "The path has one saddle. The barrier counts from another minimum of the molecule's, which lies 0.05 eV under the path's start. The molecule rests on another atom than M, and the barrier includes its move from there, where it may split more easily.", "over_the_free_gas_and_the_bare_film_eV": {"before the top": {"r²SCAN+rVV10": -0.6, "r²SCAN": -0.39, "rev-vdW-DF2": -0.45, "PBE0-D3(BJ)": -0.47}, "top": {"r²SCAN+rVV10": 1.15, "r²SCAN": 1.36, "rev-vdW-DF2": 1.15, "PBE0-D3(BJ)": 1.28}, "products": {"r²SCAN+rVV10": -0.19, "r²SCAN": 0.01, "rev-vdW-DF2": -0.13, "PBE0-D3(BJ)": -0.08}}, "barrier_eV": {"r²SCAN+rVV10": 1.76, "r²SCAN": 1.75, "rev-vdW-DF2": 1.6, "PBE0-D3(BJ)": 1.74}, "r²SCAN+rVV10": {"zero-point_energies_to_add_eV": {"before the top": 0.11, "top": 0.02, "products": 0.11}, "top's_imaginary_wavenumber_with_the_rest_of_the_film_held_per_cm": 366, "bare_film": {"M's_neighbours_Å": "O 1.60, O 1.61, O 1.62, O 1.62", "X's_neighbours_Å": "Si 1.61, Si 1.62", "angles_at_X_from_M_degrees": [155], "distances_Å": {"M–X": 1.61}, "Bader_charges": {"M": 3.26, "X": -1.64}, "gap_at_Γ_eV": {"r²SCAN+rVV10": 3.72, "PBE0-D3(BJ)": 5.78}}, "before the top": {"distances_Å": {"M–X": 1.62, "M–Y": 3.32, "Y–H": 0.97, "X–H": 2.83}, "Bader_charges": {"M": 3.26, "X": -1.64, "Y": -1.27, "H": 0.64}, "Y's_neighbours_Å": "H 0.97, H 0.97, Ti 2.48", "other_bonds_changed": {"made": {"O–Ti": 1}}, "gap_at_Γ_eV": {"r²SCAN+rVV10": 3.7, "PBE0-D3(BJ)": 5.79}}, "top": {"distances_Å": {"M–X": 1.81, "M–Y": 2.02, "Y–H": 1.39, "X–H": 1.09}, "Bader_charges": {"M": 3.25, "X": -1.55, "Y": -1.35, "H": 0.66}, "other_bonds_changed": {"made": {"Ti–O(Y)": 1}}, "gap_at_Γ_eV": {"r²SCAN+rVV10": 3.67, "PBE0-D3(BJ)": 5.73}}, "products": {"distances_Å": {"M–X": 3.31, "M–Y": 1.65, "Y–H": 3.15, "X–H": 0.97}, "Bader_charges": {"M": 3.25, "X": -1.47, "Y": -1.49, "H": 0.67}, "Y's_neighbours_Å": "H 0.98, Si 1.65, Ti 2.29", "other_bonds_changed": {"made": {"Ti–O(Y)": 1}}, "gap_at_Γ_eV": {"r²SCAN+rVV10": 3.74, "PBE0-D3(BJ)": 5.81}}, "atoms_about_M_at_the_top_Å": "Si(M) 0.00 0.00 0.00; O 1.28 -0.89 0.44; O -1.40 -0.83 0.14; O -0.28 1.11 1.17; O(X) 0.54 1.25 -1.19; O(Y) -0.04 -0.83 -1.84; H(H) 0.33 0.51 -1.95; H 0.72 -1.40 -2.06; Ti -1.80 -2.03 -1.16; Si 0.41 1.46 2.57; Si 1.83 2.30 -1.54; O 3.12 1.36 -1.79; O -0.70 -3.37 -1.81; O -2.79 -1.22 -2.47; O 2.11 3.32 -0.34; O -1.98 1.19 -3.34; O 1.40 3.01 -2.90", "rates": {"25 °C": {"log10_prefactor_per_s": 13.8, "log10_rate_once_there_per_s": -15.9, "log10_rate_at_1_bar_per_s": -16.0, "its_range_over_the_methods": [-18.3, -14.8], "free_energy_of_reaction_eV": 0.37}, "400 °C": {"log10_prefactor_per_s": 12.8, "log10_rate_once_there_per_s": -0.3, "log10_rate_at_1_bar_per_s": -4.1, "its_range_over_the_methods": [-5.6, -4.1], "free_energy_of_reaction_eV": 1.0}, "900 °C": {"log10_prefactor_per_s": 12.5, "log10_rate_once_there_per_s": 5.0, "log10_rate_at_1_bar_per_s": -0.2, "its_range_over_the_methods": [-1.1, -0.2], "free_energy_of_reaction_eV": 1.79}}}}, {"cell": 1, "atoms_M_and_X": [91, 49], "chosen_for": "being typical", "outcome": "The path has one saddle. The products' lowest form is 0.48 eV under the path's own end. M and X stay bonded in the products.", "over_the_free_gas_and_the_bare_film_eV": {"before the top": {"r²SCAN+rVV10": -0.55, "r²SCAN": -0.36, "rev-vdW-DF2": -0.47, "PBE0-D3(BJ)": -0.47}, "top": {"r²SCAN+rVV10": 0.8, "r²SCAN": 1.02, "rev-vdW-DF2": 0.8, "PBE0-D3(BJ)": 0.96}, "products": {"r²SCAN+rVV10": 0.13, "r²SCAN": 0.34, "rev-vdW-DF2": 0.21, "PBE0-D3(BJ)": 0.26}}, "barrier_eV": {"r²SCAN+rVV10": 1.35, "r²SCAN": 1.38, "rev-vdW-DF2": 1.27, "PBE0-D3(BJ)": 1.43}, "r²SCAN+rVV10": {"zero-point_energies_to_add_eV": {"before the top": 0.06, "top": 0.1, "products": 0.13}, "top's_imaginary_wavenumber_with_the_rest_of_the_film_held_per_cm": 185, "film_relaxed_lower_by_eV": 0.05, "bare_film": {"M's_neighbours_Å": "O 1.61, O 1.61, O 1.62, O 1.63", "X's_neighbours_Å": "Si 1.61, Ti 1.80", "angles_at_X_from_M_degrees": [139], "distances_Å": {"M–X": 1.61}, "Bader_charges": {"M": 3.27, "X": -1.4}, "gap_at_Γ_eV": {"r²SCAN+rVV10": 3.67, "PBE0-D3(BJ)": 5.76}}, "before the top": {"distances_Å": {"M–X": 1.61, "M–Y": 3.59, "Y–H": 0.97, "X–H": 3.7}, "Bader_charges": {"M": 3.27, "X": -1.39, "Y": -1.24, "H": 0.63}, "Y's_neighbours_Å": "H 0.97, H 0.97", "other_bonds_changed": {"made": {"O–Ti": 1}}, "gap_at_Γ_eV": {"r²SCAN+rVV10": 3.58, "PBE0-D3(BJ)": 5.78}}, "top": {"distances_Å": {"M–X": 1.72, "M–Y": 2.48, "Y–H": 2.24, "X–H": 0.98}, "Bader_charges": {"M": 3.25, "X": -1.43, "Y": -1.42, "H": 0.69}, "other_bonds_changed": {"made": {"O–Ti": 1, "Si–O(Y)": 1}}, "gap_at_Γ_eV": {"r²SCAN+rVV10": 3.39, "PBE0-D3(BJ)": 5.46}}, "products": {"distances_Å": {"M–X": 1.81, "M–Y": 1.78, "Y–H": 3.15, "X–H": 0.98}, "Bader_charges": {"M": 3.27, "X": -1.39, "Y": -1.36, "H": 0.66}, "Y's_neighbours_Å": "H 0.97, Si 1.78, Ti 2.10", "other_bonds_changed": {"made": {"O–Ti": 1, "Ti–O(Y)": 1}}, "gap_at_Γ_eV": {"r²SCAN+rVV10": 3.71, "PBE0-D3(BJ)": 5.8}}, "atoms_about_M_at_the_top_Å": "Si(M) 0.00 0.00 0.00; O -0.49 1.00 -1.16; O -1.15 -1.12 0.19; O 1.46 -0.70 -0.04; O(X) -0.21 0.84 1.49; H(H) 0.65 1.07 1.89; O(Y) 1.92 1.57 0.12; Si 2.92 0.26 0.51; H 2.34 2.44 0.13; Ti -1.56 2.25 2.02; O 2.84 -0.21 2.07; O -0.42 3.49 2.51; O 4.20 1.38 0.75; O 1.96 0.10 4.40", "rates": {"25 °C": {"log10_prefactor_per_s": 10.4, "log10_rate_once_there_per_s": -12.4, "log10_rate_at_1_bar_per_s": -12.4, "its_range_over_the_methods": [-13.9, -11.1], "free_energy_of_reaction_eV": 0.73}, "400 °C": {"log10_prefactor_per_s": 10.4, "log10_rate_once_there_per_s": 0.3, "log10_rate_at_1_bar_per_s": -2.0, "its_range_over_the_methods": [-3.6, -2.0], "free_energy_of_reaction_eV": 1.38}, "900 °C": {"log10_prefactor_per_s": 10.4, "log10_rate_once_there_per_s": 4.6, "log10_rate_at_1_bar_per_s": 1.0, "its_range_over_the_methods": [0.1, 1.0], "free_energy_of_reaction_eV": 2.2}}}, "doubts": ["Some of these results are doubtful; see the notes after them."], "notes_on_the_results": {"doubts": ["The path's own end is only 0.19 eV under its top, so the way on to the products' lowest form may pass higher."]}}, {"cell": 2, "atoms_M_and_X": [85, 62], "chosen_for": "low products", "outcome": "The path has one saddle. The barrier counts from another minimum of the molecule's, which lies 0.71 eV under the path's start. The molecule rests on another atom than M, and the barrier includes its move from there, where it may split more easily.", "over_the_free_gas_and_the_bare_film_eV": {"before the top": {"r²SCAN+rVV10": -1.08, "r²SCAN": -0.85, "rev-vdW-DF2": -0.99, "PBE0-D3(BJ)": -0.78}, "top": {"r²SCAN+rVV10": 0.08, "r²SCAN": 0.28, "rev-vdW-DF2": 0.19, "PBE0-D3(BJ)": 0.15}, "products": {"r²SCAN+rVV10": -1.13, "r²SCAN": -0.94, "rev-vdW-DF2": -0.91, "PBE0-D3(BJ)": -1.14}}, "barrier_eV": {"r²SCAN+rVV10": 1.16, "r²SCAN": 1.13, "rev-vdW-DF2": 1.17, "PBE0-D3(BJ)": 0.92}, "r²SCAN+rVV10": {"zero-point_energies_to_add_eV": {"before the top": 0.13, "top": 0.07, "products": 0.08}, "top's_imaginary_wavenumber_with_the_rest_of_the_film_held_per_cm": 33, "bare_film": {"M's_neighbours_Å": "O 1.61, O 1.62, O 1.63, O 1.64", "X's_neighbours_Å": "Si 1.64, Ti 1.85", "angles_at_X_from_M_degrees": [140], "distances_Å": {"M–X": 1.64}, "Bader_charges": {"M": 3.25, "X": -1.39}, "gap_at_Γ_eV": {"r²SCAN+rVV10": 3.83, "PBE0-D3(BJ)": 5.93}}, "before the top": {"distances_Å": {"M–X": 1.65, "M–Y": 4.93, "Y–H": 0.99, "X–H": 4.83}, "Bader_charges": {"M": 3.25, "X": -1.39, "Y": -1.3, "H": 0.68}, "Y's_neighbours_Å": "H 0.98, H 0.99, Ti 2.07", "other_bonds_changed": {"made": {"O–Ti": 3, "Ti–O(Y)": 1}}, "gap_at_Γ_eV": {"r²SCAN+rVV10": 3.31, "PBE0-D3(BJ)": 5.45}}, "top": {"distances_Å": {"M–X": 2.29, "M–Y": 1.73, "Y–H": 0.98, "X–H": 1.82}, "Bader_charges": {"M": 3.24, "X": -1.1, "Y": -1.43, "H": 0.7}, "gap_at_Γ_eV": {"r²SCAN+rVV10": 3.9, "PBE0-D3(BJ)": 5.97}}, "products": {"distances_Å": {"M–X": 3.21, "M–Y": 1.63, "Y–H": 1.65, "X–H": 0.99}, "Bader_charges": {"M": 3.25, "X": -1.15, "Y": -1.47, "H": 0.68}, "Y's_neighbours_Å": "H 0.97, Si 1.63", "gap_at_Γ_eV": {"r²SCAN+rVV10": 4.18, "PBE0-D3(BJ)": 6.28}}, "atoms_about_M_at_the_top_Å": "Si(M) 0.00 0.00 0.00; O 0.62 1.15 -0.93; O 1.02 -0.84 0.90; O -0.50 -1.08 -1.16; O(Y) -1.54 0.02 0.79; O(X) -0.15 1.79 1.42; H(H) -1.57 0.66 1.54; H -2.21 -0.72 0.65; Si 2.62 -1.13 0.72; O -2.81 -1.84 -0.26; Ti -0.42 3.48 1.34; O 0.28 3.79 -0.45; O -3.50 -0.59 2.81; O -2.13 3.96 0.92; O -1.12 3.43 3.46", "rates": {"25 °C": {"log10_prefactor_per_s": 13.7, "log10_rate_once_there_per_s": -5.9, "log10_rate_at_1_bar_per_s": -5.9, "its_range_over_the_methods": [-6.2, -1.9], "free_energy_of_reaction_eV": -0.61}, "400 °C": {"log10_prefactor_per_s": 13.3, "log10_rate_once_there_per_s": 4.6, "log10_rate_at_1_bar_per_s": 3.6, "its_range_over_the_methods": [2.2, 3.6], "free_energy_of_reaction_eV": -0.01}, "900 °C": {"log10_prefactor_per_s": 13.2, "log10_rate_once_there_per_s": 8.2, "log10_rate_at_1_bar_per_s": 4.2, "its_range_over_the_methods": [3.4, 4.2], "free_energy_of_reaction_eV": 0.74}}}}, {"cell": 3, "atoms_M_and_X": [77, 34], "chosen_for": "a low top", "outcome": "The path has one saddle. The barrier counts from another minimum of the molecule's, which lies 0.13 eV under the path's start. The molecule rests on another atom than M, and the barrier includes its move from there, where it may split more easily. M and X stay bonded in the products.", "over_the_free_gas_and_the_bare_film_eV": {"before the top": {"r²SCAN+rVV10": -1.14, "r²SCAN": -0.91, "rev-vdW-DF2": -0.93, "PBE0-D3(BJ)": -1.01}, "top": {"r²SCAN+rVV10": -0.18, "r²SCAN": 0.04, "rev-vdW-DF2": -0.13, "PBE0-D3(BJ)": -0.02}, "products": {"r²SCAN+rVV10": -0.49, "r²SCAN": -0.27, "rev-vdW-DF2": -0.43, "PBE0-D3(BJ)": -0.32}}, "barrier_eV": {"r²SCAN+rVV10": 0.96, "r²SCAN": 0.94, "rev-vdW-DF2": 0.8, "PBE0-D3(BJ)": 0.99}, "r²SCAN+rVV10": {"zero-point_energies_to_add_eV": {"before the top": 0.12, "top": 0.08, "products": 0.13}, "top's_imaginary_wavenumber_with_the_rest_of_the_film_held_per_cm": 56, "film_relaxed_lower_by_eV": 0.09, "bare_film": {"M's_neighbours_Å": "O 1.61, O 1.61, O 1.62, O 1.64", "X's_neighbours_Å": "Si 1.61, Ti 1.94, Ti 2.26", "angles_at_X_from_M_degrees": [111, 138], "distances_Å": {"M–X": 1.61}, "Bader_charges": {"M": 3.25, "X": -1.45}, "gap_at_Γ_eV": {"r²SCAN+rVV10": 3.71, "PBE0-D3(BJ)": 5.79}}, "before the top": {"distances_Å": {"M–X": 1.63, "M–Y": 3.47, "Y–H": 0.98, "X–H": 4.57}, "Bader_charges": {"M": 3.25, "X": -1.44, "Y": -1.32, "H": 0.68}, "Y's_neighbours_Å": "H 0.98, H 0.98, Ti 2.13", "other_bonds_changed": {"made": {"O–Ti": 1, "Ti–O(Y)": 1}}, "gap_at_Γ_eV": {"r²SCAN+rVV10": 3.69, "PBE0-D3(BJ)": 5.75}}, "top": {"distances_Å": {"M–X": 1.73, "M–Y": 2.22, "Y–H": 2.13, "X–H": 0.97}, "Bader_charges": {"M": 3.23, "X": -1.43, "Y": -1.31, "H": 0.65}, "other_bonds_changed": {"made": {"Ti–O(Y)": 1}}, "gap_at_Γ_eV": {"r²SCAN+rVV10": 3.67, "PBE0-D3(BJ)": 5.76}}, "products": {"distances_Å": {"M–X": 1.84, "M–Y": 1.76, "Y–H": 2.23, "X–H": 0.97}, "Bader_charges": {"M": 3.26, "X": -1.37, "Y": -1.44, "H": 0.62}, "Y's_neighbours_Å": "H 0.98, Si 1.76, Ti 2.02", "other_bonds_changed": {"made": {"O–Ti": 1, "Ti–O(Y)": 1}}, "gap_at_Γ_eV": {"r²SCAN+rVV10": 3.61, "PBE0-D3(BJ)": 5.7}}, "atoms_about_M_at_the_top_Å": "Si(M) 0.00 0.00 0.00; O 0.66 0.33 -1.45; O 0.97 0.92 0.97; O 0.03 -1.64 0.36; O(X) -1.37 0.32 1.01; O(Y) -1.66 0.06 -1.47; H(H) -2.14 0.64 0.53; Ti -0.50 0.65 -2.86; H -2.63 0.12 -1.51; Ti -2.32 -2.00 1.56; O -1.08 -1.40 2.98; Ti -1.47 0.65 3.23; O -3.52 -1.14 0.55; O -1.18 2.41 2.93; O -3.21 0.27 2.90; O -4.27 0.97 -0.78; O -2.36 0.93 -3.94; Si -4.84 -0.27 0.13", "rates": {"25 °C": {"log10_prefactor_per_s": 13.4, "log10_rate_once_there_per_s": -2.8, "log10_rate_at_1_bar_per_s": -2.8, "its_range_over_the_methods": [-3.4, -0.2], "free_energy_of_reaction_eV": 0.09}, "400 °C": {"log10_prefactor_per_s": 13.2, "log10_rate_once_there_per_s": 6.1, "log10_rate_at_1_bar_per_s": 5.7, "its_range_over_the_methods": [4.2, 5.7], "free_energy_of_reaction_eV": 0.73}, "900 °C": {"log10_prefactor_per_s": 13.2, "log10_rate_once_there_per_s": 9.1, "log10_rate_at_1_bar_per_s": 5.7, "its_range_over_the_methods": [4.8, 5.7], "free_energy_of_reaction_eV": 1.54}}}}, {"cell": 3, "atoms_M_and_X": [90, 8], "chosen_for": "a low top", "outcome": "The path has one saddle. With the rest of the film held, the reacting atoms have no unstable vibration at the top, so their softest stands in for it, and any rate is rougher.", "over_the_free_gas_and_the_bare_film_eV": {"before the top": {"r²SCAN+rVV10": -0.47, "r²SCAN": -0.25, "rev-vdW-DF2": -0.31, "PBE0-D3(BJ)": -0.39}, "top": {"r²SCAN+rVV10": -0.08, "r²SCAN": 0.17, "rev-vdW-DF2": 0.06, "PBE0-D3(BJ)": 0.07}, "products": {"r²SCAN+rVV10": -0.77, "r²SCAN": -0.53, "rev-vdW-DF2": -0.48, "PBE0-D3(BJ)": -0.59}}, "barrier_eV": {"r²SCAN+rVV10": 0.39, "r²SCAN": 0.42, "rev-vdW-DF2": 0.37, "PBE0-D3(BJ)": 0.45}, "r²SCAN+rVV10": {"zero-point_energies_to_add_eV": {"before the top": 0.12, "top": 0.06, "products": 0.1}, "film_relaxed_lower_by_eV": 0.09, "bare_film": {"M's_neighbours_Å": "O 1.60, O 1.62, O 1.64, O 1.66", "X's_neighbours_Å": "Si 1.66, Ti 1.82", "angles_at_X_from_M_degrees": [142], "distances_Å": {"M–X": 1.66}, "Bader_charges": {"M": 3.25, "X": -1.36}, "gap_at_Γ_eV": {"r²SCAN+rVV10": 3.71, "PBE0-D3(BJ)": 5.79}}, "before the top": {"distances_Å": {"M–X": 1.73, "M–Y": 1.84, "Y–H": 0.99, "X–H": 2.26}, "Bader_charges": {"M": 3.26, "X": -1.31, "Y": -1.42, "H": 0.7}, "Y's_neighbours_Å": "H 0.99, H 1.01, Si 1.84", "other_bonds_changed": {"made": {"O–Ti": 1}}, "gap_at_Γ_eV": {"r²SCAN+rVV10": 3.69, "PBE0-D3(BJ)": 5.77}}, "top": {"distances_Å": {"M–X": 2.44, "M–Y": 1.72, "Y–H": 1.01, "X–H": 1.97}, "Bader_charges": {"M": 3.25, "X": -1.07, "Y": -1.46, "H": 0.72}, "other_bonds_changed": {"made": {"O–Ti": 2}}, "gap_at_Γ_eV": {"r²SCAN+rVV10": 3.59, "PBE0-D3(BJ)": 5.63}}, "products": {"distances_Å": {"M–X": 3.16, "M–Y": 1.65, "Y–H": 1.53, "X–H": 1.01}, "Bader_charges": {"M": 3.25, "X": -1.2, "Y": -1.46, "H": 0.68}, "Y's_neighbours_Å": "H 0.98, Si 1.65", "other_bonds_changed": {"made": {"O–Ti": 3}}, "gap_at_Γ_eV": {"r²SCAN+rVV10": 3.76, "PBE0-D3(BJ)": 5.84}}, "atoms_about_M_at_the_top_Å": "Si(M) 0.00 0.00 0.00; O 0.44 -0.95 1.24; O -0.04 -0.80 -1.41; O -1.50 0.51 0.39; O(Y) 0.56 1.58 -0.38; H -0.20 2.17 -0.86; H(H) 1.49 1.72 -0.72; O(X) 2.43 0.11 -0.08; Si 1.66 -1.99 1.52; O -1.46 2.68 -1.20; O 2.02 -2.74 0.10; O 3.01 -1.32 2.09; Ti 3.81 -0.17 0.85; O 2.73 2.57 -1.37; Si 3.29 -2.62 -0.90; O 4.49 -1.68 -0.26; Si 2.48 4.14 -1.06; O 5.01 1.19 -0.23", "rates": {"25 °C": {"log10_prefactor_per_s": 13.6, "log10_rate_once_there_per_s": 7.0, "log10_rate_at_1_bar_per_s": 5.2, "its_range_over_the_methods": [1.0, 5.2], "free_energy_of_reaction_eV": -0.22}, "400 °C": {"log10_prefactor_per_s": 13.2, "log10_rate_once_there_per_s": 10.2, "log10_rate_at_1_bar_per_s": 4.5, "its_range_over_the_methods": [2.7, 4.5], "free_energy_of_reaction_eV": 0.42}, "900 °C": {"log10_prefactor_per_s": 13.0, "log10_rate_once_there_per_s": 11.4, "log10_rate_at_1_bar_per_s": 4.5, "its_range_over_the_methods": [3.4, 4.5], "free_energy_of_reaction_eV": 1.24}}}}], "run_times": ["r²SCAN+rVV10 relaxation of the film alone, in VASP, 3 runs (108 atoms): 319 to 520 s each on 16 vCPUs (AMD EPYC).", "a search for the reaction's paths with the learned potential PET-MAD and D3(BJ), 3 runs (111 atoms): 5,746 to 9,620 s each on 8 vCPUs (AMD EPYC, Intel Xeon).", "r²SCAN+rVV10 search for the saddle and its two sides, in VASP, with the learned potential PET-MAD choosing the steps, 6 runs (111 atoms): 2,478 to 4,897 s each on 16 vCPUs (AMD EPYC, Intel Xeon).", "r²SCAN+rVV10 relaxation of the products, in VASP, with the learned potential PET-MAD choosing the steps, 6 runs (111 atoms): 287 to 868 s each on 16 vCPUs (AMD EPYC, Intel Xeon).", "single points in r²SCAN+rVV10, then rev-vdW-DF2, then r²SCAN, then PBE0-D3(BJ), in VASP, 25 runs (3 to 111 atoms): 158 to 6,019 s each on 16 vCPUs (AMD EPYC, Intel Xeon).", "r²SCAN+rVV10 vibrations of the reacting atoms, by finite differences, in VASP, 24 runs (108 to 111 atoms): 1,032 to 3,414 s each on 16 vCPUs (AMD EPYC, Intel Xeon).", "r²SCAN+rVV10 single points with no spin, opposed spins and as a triplet, in VASP, 12 runs (111 atoms): 813 to 3,119 s each on 16 vCPUs (AMD EPYC, Intel Xeon).", "r²SCAN+rVV10 relaxation of the film once the gas is taken out, in VASP, with the learned potential PET-MAD choosing the steps, 6 runs (108 atoms): 345 to 1,090 s each on 16 vCPUs (AMD EPYC, Intel Xeon).", "r²SCAN+rVV10 relaxation and vibrations of the free gas, in VASP (3 atoms): 507 s on 16 vCPUs (Intel Xeon)."]}